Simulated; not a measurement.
{"formula": "K3NdV2O8", "space_group": "P2_1/m", "property": "surface energy and band edges", "of": {"face": "(1 0 -1)", "termination": "KO3, with KV at 0.81 Å beneath it as cut"}, "method": {"name": "r²SCAN on a slab, with HSE06 for the band edges that are marked so", "program": "our DFT code", "known_error": "In our tests on ten faces, ionisation energies were on average 0.4 eV off in HSE06 and 0.8 in r²SCAN, and up to 1.1 and 1.7 too low (MgO), and seven faces' affinities 0.3 and 0.4 eV off on average, and up to 0.9 and 1.2; the surface energy is untested."}, "notes": ["The band edges are the crystal's own, and leave out the face's states in the gap.", "The cut breaks 27.3 K–O (2.87 to 3.31 Å) and 2.7 Nd–O (2.48 Å) bonds per nm², for the two new faces together.", "The band edges leave out the 4f levels of Nd, which may really lie in the gap and set the ionisation energy or the affinity.", "The slab is bare and stoichiometric. A learned potential (PET-OMat) chose its cut and starting positions, from which r²SCAN relaxed it, with its middle held. A reconstruction may have been missed.", "The remaining notes are on the crystal's structure and ground state.", "Nd is calculated as trivalent, with its 4f electrons held in the core, so their moment and levels are left out. Its PAW file is pslibrary's, regenerated with an added f projector that was set by agreement with VASP.", "The gap in r²SCAN is usually too narrow, but the 4f levels that are left out, above all Pr's and Tb's, can really lie inside a wide gap, and make the real one narrower still."], "caution": "The crystal's structure or ground state is in some doubt; see the notes after the results.", "structure": {"cell": {"a": 7.532, "b": 5.927, "c": 9.912, "beta": 90.72}, "sites": [["K", "2e", 0.0052, 0.25, 0.1911], ["K", "2e", 0.3129, 0.25, 0.9198], ["K", "2e", 0.8643, 0.25, 0.5875], ["Nd", "2e", 0.507, 0.25, 0.2921], ["V", "2e", 0.3062, 0.25, 0.5763], ["V", "2e", 0.7416, 0.25, 0.9134], ["O", "2e", 0.2088, 0.25, 0.4196], ["O", "2e", 0.5266, 0.25, 0.5437], ["O", "2e", 0.6726, 0.25, 0.0779], ["O", "2e", 0.9636, 0.25, 0.9073], ["O", "4f", 0.2497, 0.0129, 0.6652], ["O", "4f", 0.3386, 0.5127, 0.1672]], "relaxed_in": "r²SCAN", "starting_structure": "a calculated one from the Materials Project", "slab": {"atoms": 84, "thickness_A": 18.1, "surface_cell": {"a": 5.93, "b": 12.37, "gamma": 90.0}}}, "values": {"surface_energy_J_per_m2": 0.39, "ionisation_energy_eV": 5.87, "electron_affinity_eV": 1.84, "ionisation_energy_hse06_eV": 6.6, "electron_affinity_hse06_eV": 1.36, "gap_at_face_eV": 3.87, "filled_surface_states_above_valence_top_eV": 0.17, "tensile_surface_stress_averaged_over_directions_N_per_m": 0.7, "outer_atoms_move_out_from_slab_middle_A": {"K": 0.08, "O": -0.09}}, "ground_state": {"method": "r²SCAN", "program": "our DFT code", "energy_above_hull_meV_per_atom": 0, "magnetic_order_without_4f_moments": "none"}, "notes_on_the_results": {"notes": ["The remaining notes are on the crystal's structure and ground state.", "Learned potentials relaxed some other structures of this formula and put them higher, and DFT didn't calculate them, so one may still be lower."]}, "run_times": {"this_property": ["The learned potential PET-OMat, first guess at the structure, which DFT may not use (28 atoms): 13 s on 4 vCPUs (AMD EPYC).", "The learned potential PET-OMat, screening and relaxations of candidate slabs, 3 runs (at most 128 atoms): from 3.0 min (1 face) to 15 min (14 faces) on 16 vCPUs (Intel Xeon), summing to 22 min.", "Our DFT code, r²SCAN relaxation in a fixed cell, 6 runs (cell with vacuum): from 24 s (56 atoms, 6 k-points, 6 steps) to 62 s (84 atoms, 9 k-points, 9 steps) on 16 vCPUs, summing to 4.4 min.", "Our DFT code, r²SCAN single point, 9 runs: from 10 s (28 atoms, 48 k-points) to 50 s (84 atoms, 8 k-points, cell with vacuum) on 16 vCPUs, summing to 4.0 min.", "Our DFT code, r²SCAN single point, 3 runs: from 25 s (28 atoms, 36 k-points) to 38 s (56 atoms, 3 k-points, cell with vacuum) on 4 vCPUs (AMD EPYC), summing to 94 s.", "Our DFT code, r²SCAN single point with band energies, 3 runs (84 atoms, cell with vacuum): from 70 s (8 k-points, bands at 18 k-points) to 82 s (12 k-points, bands at 22 k-points) on 16 vCPUs (AMD EPYC), summing to 3.8 min.", "Our DFT code, r²SCAN single point with band energies, 2 runs (28 atoms, 18 k-points, bands at 1 k-point): 16 s each on 4 vCPUs (AMD EPYC).", "Our DFT code, HSE06 single point with band energies (28 atoms, 18 k-points, bands at 4 k-points): 3.4 min on 16 vCPUs (Intel Xeon).", "Our DFT code, HSE06 single point, 3 runs (56 atoms, cell with vacuum): from 13 min (3 k-points) to 34 min (6 k-points) on 16 vCPUs (AMD EPYC), summing to 63 min.", "Together these used 27 vCPU-hours.", "These runs were for 3 cuts of its faces together."]}}